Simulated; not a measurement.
{"series": "Selective deposition: Ru(EtCp)₂ [bis(ethylcyclopentadienyl)ruthenium], after aniline, on two surfaces. The first is bare Ru(0001), and the second is each member in turn", "what_changes": "the second surface", "about": "These values are gathered from the members' own records, and the series may have further members that aren't given here. A pair of members is compared in the methods that have both. The methods disagree on it if two put it in opposite orders, each by more than any stated margin, and it's otherwise too close to tell if one is within that margin. Signs are counted likewise. A percentage is null where the mean size is within the margin. Agreement between methods doesn't show that they're right.", "quantities": [{"quantity": "the inhibitor's binding energy on the first clean surface less that on the second, in eV, which is negative where the first binds it more strongly", "methods_and_checks": ["Plane-wave PAW DFT, on periodic slabs. Learned potentials quenched any glass and proposed the poses and paths, and r²SCAN+rVV10 refined the lowest, so it gives the structures, bond lengths and charges. The other functionals' energies are single points on those structures, with hybrids only where the slab has a gap. A lower pose or path may exist, and only a few sorts of first reaction were searched. This method's transition states missed our check against measurements: r²SCAN+rVV10 put 18 of 19, mostly of small molecules on silicon and metals, lower against the gas than experiments do, and was off by 0.38 eV on average (76% of their mean size, or 3.7 decades in a rate at 250 °C), and rev-vdW-DF2 by 0.30 eV (59%). A second check judged r²SCAN+rVV10's mean errors by pass marks that we fixed beforehand. Its measurements are mostly of small molecules, and its desorptions mostly of weakly bound ones, near 200 K. The 55 free-energy barriers to desorption from metals were 22% off, mostly too high, which passes, but is no better than guessing one value for all (rev-vdW-DF2 was 30% off, mostly too low, and misses). Without Au and Ag r²SCAN+rVV10's error is 32%, which would miss. The 31 on bare oxides and graphite were 18% off, which passes (rev-vdW-DF2 was 29% off, and misses). The 20 prefactors of desorption were 1.5 decades off, mostly too high, which only just passes, but is no better than guessing one value for all. The 16 free-energy barriers to a first reaction on metals were 26% off, mostly too low, which misses (rev-vdW-DF2 was 26% off, mostly too low, and misses). The 14 free-energy barriers to a layer's decomposition on metals were 51% off, mostly too high, which misses, and is no better than guessing one value for all (rev-vdW-DF2 was 50% off, and misses). The worst was four times too high, in a perfect layer that left its fragments no free site, and 3 more layers gave no value. The 10 chances that a precursor reacts at a collision were 4.2 decades off, too high in 8, which misses, and is no better than guessing one value for all (rev-vdW-DF2 was 4.0 decades off, too high in 8, and misses). About half of those references are our estimates from the dose that saturates a face, whereas the calculation is for its best site. The 12 chances that H₂ or CH₄ reacts at a collision with a metal were 1.6 decades off, too high in 12, which passes (rev-vdW-DF2 was 1.0 decades off, too high in 10, and passes). The 43 full layers' densities were 27% off, which misses. On metals the outcome was right for 42 of 43 molecules that react on heating, and 18 of 27 that leave whole, which misses. Another 5 of its slowest cases hadn't ended. No rate was checked for a precursor of Mo, Ru or Hf, on a native oxide, or for any precursor on a layer. These are calculated steps on ideal slabs, and no forecast of whether or where a film grows, even where the methods agree. A rule that we built on such steps called 22 of 50 published cases of selective deposition rightly (44%), where always saying “no selectivity” gets 25."], "members": [{"member": "4H-SiC(0001), with one H on each top Si atom", "r²SCAN+rVV10": -3.02, "rev-vdW-DF2": -2.6, "optB88-vdW": -2.17}, {"member": "4H-SiC(0001), with one OH on each top Si atom", "r²SCAN+rVV10": -2.84, "rev-vdW-DF2": -2.47, "optB88-vdW": -2.01}, {"member": "AlN(0001), with NH₂ on three in four of the top Al atoms and NH₃ on the rest", "r²SCAN+rVV10": -2.82, "rev-vdW-DF2": -2.46, "optB88-vdW": -2.0}, {"member": "GaN(0001), with OH on three in four of the top Ga atoms and H₂O on the rest", "r²SCAN+rVV10": -2.73, "rev-vdW-DF2": -2.36, "optB88-vdW": -1.92}, {"member": "aminated monoclinic HfO₂(001), with 3.8 bridging NH₂ and 3.8 bridging OH per nm²", "r²SCAN+rVV10": -2.46, "rev-vdW-DF2": -2.21, "optB88-vdW": -1.76}, {"member": "amorphous Al₂O₃ with 7.2 F per nm²", "note": "Its binding on fluorinated Al₂O₃ has these doubts. The face has rearranged under the bound molecule, in that 1 of its Al–F bonds parted. The binding includes that, and no barrier to it was searched for.", "r²SCAN+rVV10": -1.47, "rev-vdW-DF2": -1.16, "optB88-vdW": -0.65}, {"member": "amorphous Al₂O₃ with 7.2 OH per nm²", "r²SCAN+rVV10": -2.03, "optB88-vdW": -1.22}, {"member": "amorphous HfO₂ with 6.7 F per nm²", "note": "Its binding on fluorinated HfO₂ has these doubts. The face has rearranged under the bound molecule, in that 1 of its Hf–F bonds parted. The binding includes that, and no barrier to it was searched for.", "r²SCAN+rVV10": -1.93, "rev-vdW-DF2": -1.67, "optB88-vdW": -1.24}, {"member": "amorphous HfO₂ with 6.7 OH per nm²", "r²SCAN+rVV10": -2.08, "rev-vdW-DF2": -1.85, "optB88-vdW": -1.33}, {"member": "amorphous Si₂N₂O with 1.7 NH₂, 3.4 OH and 3.4 NH per nm²", "r²SCAN+rVV10": -2.64, "rev-vdW-DF2": -2.28, "optB88-vdW": -1.82}, {"member": "amorphous Si₃N₄ with 4.3 F and 4.3 NH per nm²", "r²SCAN+rVV10": -2.56, "rev-vdW-DF2": -2.19, "optB88-vdW": -1.76}, {"member": "amorphous Si₃N₄ with 4.3 NH₂ and 4.3 NH per nm²", "r²SCAN+rVV10": -2.59, "rev-vdW-DF2": -2.21, "optB88-vdW": -1.77}, {"member": "amorphous Ta₂O₅ with 4.7 OH per nm²", "r²SCAN+rVV10": -1.99, "rev-vdW-DF2": -1.68, "optB88-vdW": -1.16}, {"member": "amorphous TiO₂ with 4.1 OH per nm²", "r²SCAN+rVV10": -2.17, "rev-vdW-DF2": -1.91, "optB88-vdW": -1.39}, {"member": "bare amorphous Al₂O₃", "r²SCAN+rVV10": -1.68, "rev-vdW-DF2": -1.41, "optB88-vdW": -0.93}, {"member": "bare amorphous HfO₂", "r²SCAN+rVV10": -1.34, "rev-vdW-DF2": -1.18, "optB88-vdW": -0.66}, {"member": "chlorinated monoclinic HfO₂(-111), with 2.3 terminal Cl and 6.9 bridging Cl per nm²", "r²SCAN+rVV10": -2.81, "rev-vdW-DF2": -2.43, "optB88-vdW": -1.99}, {"member": "dried amorphous SiO₂, with strained, exposed Si and 1.4 free OH per nm²", "rev-vdW-DF2": -1.38, "optB88-vdW": -0.88}, {"member": "hydroxylated hexagonal La₂O₃(0001), with 10.0 OH per nm²", "note": "Its binding on La₂O₃ has these doubts. The face has rearranged under the bound molecule, in that 2 of its La–O bonds parted. The binding includes that, and no barrier to it was searched for.", "r²SCAN+rVV10": -2.35, "rev-vdW-DF2": -2.12, "optB88-vdW": -1.63}, {"member": "hydroxylated monoclinic ZrO₂(-111), with 4.5 bridging OH per nm²", "note": "Its binding on ZrO₂ has these doubts. The face has rearranged under the bound molecule, in that 1 of its Zr–O bonds parted. The binding includes that, and no barrier to it was searched for.", "r²SCAN+rVV10": -1.87, "rev-vdW-DF2": -1.56, "optB88-vdW": -1.1}, {"member": "hydroxylated wurtzite ZnO(0001), with 5.6 bridging OH per nm²", "note": "Its binding on ZnO has these doubts. The face has rearranged under the bound molecule, in that 4 of its Zn–O bonds parted. The binding includes that, and no barrier to it was searched for.", "r²SCAN+rVV10": -1.79, "rev-vdW-DF2": -1.69, "optB88-vdW": -1.18}, {"member": "methylated amorphous SiO₂ (a model of SiOCH), with 2.8 Si–CH₃ and 1.4 OH per nm²", "r²SCAN+rVV10": -2.55, "rev-vdW-DF2": -2.12, "optB88-vdW": -1.62}, {"member": "β-Si₃N₄(0001) with 6.0 Cl and 6.0 NH per nm²", "r²SCAN+rVV10": -3.06, "rev-vdW-DF2": -2.66, "optB88-vdW": -2.24}, {"member": "β-Si₃N₄(0001) with 6.0 OH and 6.0 NH per nm²", "r²SCAN+rVV10": -2.7, "rev-vdW-DF2": -2.33, "optB88-vdW": -1.89}, {"member": "β-Si₃N₄(0001) with 6.0 Si–H and 6.0 NH per nm²", "r²SCAN+rVV10": -2.84, "rev-vdW-DF2": -2.43, "optB88-vdW": -2.0}]}]}